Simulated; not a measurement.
{"formula": "PbSe", "space_group": "Fm-3m", "property": "a dopant's or impurity's charge states, levels and formation energy", "of": {"defect": "interstitial Pd"}, "series": ["Guests between the atoms in PbSe (Fm-3m)", "Pd between the atoms in different crystals"], "results": {"r²SCAN+rVV10": {"method": {"name": "r²SCAN+rVV10 supercell at one k-point, searched from several starting structures in PBEsol, corrected for its size, and set against HSE06's band edges, with the energies of the states that are stable or nearly so from a larger supercell of 128 atoms at four k-points", "program": "VASP 6.6.1 for the supercells and the alignment of the band edges, and our DFT code for the host's permittivities, gap in HSE06 and competing phases, with our own scripts for the search, the relaxations and the size correction", "known_error": "As it's run here, against 10 measured levels of interstitials (all in Si or Ge), this method was 0.08 eV off on average, or 7% of the gap (18% at worst), where guessing mid-gap is 27% off. Any that it didn't find in the gap (2) count as at its edge. That passed our mark. As it's run here, against 33 measured levels of 4d and 5d metals on a site (21 in Si or Ge), this method was 0.18 eV off on average, or 14% of the gap (35% at worst), and mostly too high, where guessing mid-gap is 26% off. Any that it didn't find in the gap (5) count as at its edge. That passed our mark. For impurities of all sorts it missed our pass mark in Ge, since it lacked over a fifth of the levels and it often mistook the change from one guest to another: 29 levels were 24% of the gap off on average, and mostly too high. The tests of the method as it's run here weren't blind: the calculation, and our rules for which values count, were refined after results on those cases had been seen, though nothing was fitted to them. Formation energies were checked only for 8 interstitial 3d metals in Si, and were 0.43 eV (16%) from measured ones on average, and mostly too low.", "formation_energies": "They are VASP's, all lowered by 0.05 eV, which is our DFT code's difference from it on single points at a charge of 0, each with its own elements. That is because VASP's PAW files here are lighter."}, "values": {"host_band_gap_in_HSE06_eV": 0.72, "stable_charges": [0], "further_charges_may_be_stable": true, "transition_levels": [], "formation_energy_with_fermi_level_at_valence_band_top_eV": {"+2": 1.5, "+1": 1.29, "0": 1.01}, "formation_energy_with_fermi_level_in_mid_gap_eV": 1.01, "growth_for_these_energies": {"favours_the_defect": "most", "chemical_potentials_from_elements_at_0_K_eV": {"Pd": -0.19}, "in_equilibrium_with": ["solid Pd₃Pb from the Materials Project", "solid Pd₁₇Se₁₅ from the Materials Project"]}}, "bader_charges": {"method": "Bader's partition of r²SCAN+rVV10's density in our DFT code, on VASP's structures and spins, in units of e. They are usually much smaller than formal charges.", "by_the_cell's_charge": {"0": {"guest": -0.14, "nearest_neighbours": [{"element": "Pb", "count": 4, "mean_charge": 0.92, "in_the_perfect_crystal": 0.96}, {"element": "Se", "count": 4, "mean_charge": -0.89, "in_the_perfect_crystal": -0.96}]}}}, "second_code": {"method": "Our DFT code repeated the stable states in r²SCAN+rVV10 as single points on VASP's structures and spins, with its own PAW files and its own energies of the elements. It then searched each for a lower electronic state, with the spin free and the atoms held. The structures, the band edges, any change in a larger supercell and any hydrogen-like estimate are taken from the first calculation, so those aren't checked.", "formation_energy_from_the_elements_in_mid_gap": {"VASP_eV": 0.88, "dft_eV": 0.82, "difference_as_percent": -5.9}, "search_by_charge": {"0": "It found no state more than 0.05 eV lower."}}}, "HSE06": {"method": {"name": "HSE06 supercell at one k-point, with the atoms relaxed from where r²SCAN+rVV10 left them after a search in PBEsol, and corrected for its size, with r²SCAN+rVV10's changes of energy in a larger supercell of 128 atoms at four k-points", "program": "Our DFT code, after the semilocal runs in VASP 6.6.1, with our own scripts for the search, the relaxations and the size correction", "known_error": "As it's run here, against 9 measured levels of interstitials (all in Si or Ge), this method was 0.13 eV off on average, or 12% of the gap (28% at worst), where guessing mid-gap is 26% off. Any that it didn't find in the gap (2) count as at its edge. That missed our pass mark, since it lacked over a fifth of the levels. It gave no value for 1 more. As it's run here, against 33 measured levels of 4d and 5d metals on a site (21 in Si or Ge), this method was 0.12 eV off on average, or 10% of the gap (32% at worst), and mostly too high, where guessing mid-gap is 26% off. Any that it didn't find in the gap (6) count as at its edge. That passed our mark. For impurities of all sorts it missed our pass mark in Ge, since it lacked over a fifth of the levels and it often mistook the change from one guest to another: 30 levels were 24% of the gap off on average, and mostly too high. The tests of the method as it's run here weren't blind: the calculation, and our rules for which values count, were refined after results on those cases had been seen, though nothing was fitted to them."}, "values": {"host_band_gap_eV": 0.72, "stable_charges": [0], "further_charges_may_be_stable": true, "transition_levels": []}}, "DD-RSH-CAM": {"method": {"name": "DD-RSH-CAM supercell at one k-point, with the atoms relaxed from where r²SCAN+rVV10 left them after a search in PBEsol, and corrected for its size, with r²SCAN+rVV10's changes of energy in a larger supercell of 128 atoms at four k-points", "program": "Our DFT code, after the semilocal runs in VASP 6.6.1, with our own scripts for the search, the relaxations and the size correction", "known_error": "As it's run here, against 9 measured levels of interstitials (all in Si or Ge), this method was 0.23 eV off on average, or 20% of the gap (54% at worst), and mostly too high, where guessing mid-gap is 26% off. Any that it didn't find in the gap (2) count as at its edge. That missed our pass mark, since it lacked over a fifth of the levels. It gave no value for 1 more. As it's run here, against 31 measured levels of 4d and 5d metals on a site (21 in Si or Ge), this method was 0.17 eV off on average, or 13% of the gap (32% at worst), and mostly too high, where guessing mid-gap is 25% off. Any that it didn't find in the gap (6) count as at its edge. That passed our mark. It gave no value for 2 more. For impurities of all sorts it missed our pass mark in Ge, since it lacked over a fifth of the levels and it often mistook the change from one guest to another: 30 levels were 23% of the gap off on average, and mostly too high. The tests of the method as it's run here weren't blind: the calculation, and our rules for which values count, were refined after results on those cases had been seen, though nothing was fitted to them."}, "values": {"host_band_gap_eV": 0.54, "stable_charges": [0], "further_charges_may_be_stable": true, "transition_levels": []}}}, "agreement": "The functionals r²SCAN+rVV10, HSE06 and DD-RSH-CAM agree that this defect stays neutral, with no donor or acceptor level. Further charges may be stable in each. These results aren't independent: the hybrids start from r²SCAN+rVV10's structures and spins, or from each other's, and try no other charge, and r²SCAN+rVV10 takes HSE06's band edges.", "formation_energy_from_the_elements_in_mid_gap": {"about": "The guest comes from its element at 0 K, and any atom that it replaces returns to its own, so no compound limits their chemical potentials. The Fermi level is in the middle of HSE06's gap, and each method has its own lowest charge there. The elements have r²SCAN's structures and magnetic orders in each method, but for weak moments and moves worth under 0.05 eV, and any change that r²SCAN found in a larger supercell is added in each. Unless it's noted otherwise, the r²SCAN and rev-vdW-DF2 values are VASP's, shifted by our DFT code's difference from it on single points in r²SCAN. The HSE06 value comes from the same code and supercells as its levels, with no dispersion forces. The rev-vdW-DF2 value comes from single points in VASP on r²SCAN's structures and spins, at each charge within 0.5 eV of the lowest in r²SCAN. HSE06's and rev-vdW-DF2's formation energies haven't been checked against measurements. HSE06's value rests on elemental Pd, and a hybrid is poorly suited to a metal with partly filled d bands.", "r²SCAN+rVV10": {"program": "VASP, shifted towards our DFT code", "charge": 0, "energy_eV": 0.82}, "HSE06": {"program": "our DFT code", "charge": 0, "energy_eV": 0.47, "by_charge_with_fermi_level_at_valence_band_top_eV": {"0": 0.47}}, "rev-vdW-DF2": {"program": "VASP, shifted towards our DFT code", "charge": 0, "energy_eV": 0.8}, "agreement": {"on_the_sign": "they agree", "spread_eV": 0.35, "spread_as_percent_of_the_mean_size": 50}}, "explaining_quantities": {"about": "These are for the first supercell, and the charges that came out stable, except those whose energy is only an estimate. Each functional relaxes from the last one's structure, and stops once it's predicted to gain under 8 meV more (16 in r²SCAN, after its first step), so distances may be a few hundredths of an Å off its own minimum, or still the last one's. One k-point can split bonds that should be equal, by as much as 6% for a soft centre in a narrow gap, and so a splitting of that size doesn't show a real distortion. A guest's move off its site may be false too. Orbitals are Kohn–Sham ones at the supercell's one k-point, which misses the band edges, and count from that functional's own valence-band top with no correction for the cell's charge, so they aren't transition levels. The nearest atoms needn't all be bonded.", "host_band_edges_on_r²SCAN+rVV10's_structure_with_the_mean_potentials_aligned": {"r²SCAN+rVV10": {"valence_band_top_eV": 0.0, "conduction_band_bottom_eV": 0.57}, "HSE06": {"valence_band_top_eV": -0.12, "conduction_band_bottom_eV": 0.6}}, "host_static_permittivity_in_r²SCAN_principal_values": [215.4, 215.4, 215.4], "r²SCAN+rVV10": {"moments_and_shares": "within VASP's atomic spheres", "by_charge": {"0": {"no_atom_moved_in_this_functional": true, "nearest_atoms_Å": {"Se": [2.66, 2.68, 2.68, 2.69], "Pb": [2.84, 2.84, 2.85, 2.86]}, "largest_move_of_a_host_atom_Å": 0.2, "the_cell's_moment_μB": 0, "highest_filled_orbital": {"eV": -0.17, "percent_on_the_guest": 23}, "lowest_empty_orbital": {"eV": 0.84, "percent_on_the_guest": 5}}}}, "HSE06": {"moments_and_shares": "Hirshfeld's and Voronoi's, in our DFT code", "by_charge": {"0": {"nearest_atoms_Å": {"Se": [2.68, 2.7, 2.7, 2.71], "Pb": [2.84, 2.84, 2.85, 2.85]}, "largest_move_of_a_host_atom_Å": 0.19, "the_cell's_moment_μB": 0, "highest_filled_orbital": {"eV": -0.26, "percent_on_the_guest": 11}, "lowest_empty_orbital": {"eV": 1.02, "percent_on_the_guest": 3}}}}, "DD-RSH-CAM": {"moments_and_shares": "Hirshfeld's and Voronoi's, in our DFT code", "by_charge": {"0": {"nearest_atoms_Å": {"Se": [2.68, 2.7, 2.71, 2.72], "Pb": [2.83, 2.83, 2.84, 2.85]}, "largest_move_of_a_host_atom_Å": 0.19, "the_cell's_moment_μB": 0, "highest_filled_orbital": {"eV": -0.33, "percent_on_the_guest": 7}, "lowest_empty_orbital": {"eV": 0.84, "percent_on_the_guest": 3}}}}}, "structure": {"host": {"relaxed_in": "r²SCAN+rVV10", "relaxed_by": "our DFT code", "cell": {"a": 6.141}, "sites": [["Pb", "4a", 0, 0, 0], ["Se", "4b", 0.5, 0.5, 0.5]], "starting_structure": "a measured one from the Crystallography Open Database"}, "defect_in_r²SCAN+rVV10": {"supercell_vectors_Å": [[9.211, 0.0, -9.211], [0.0, 9.211, -9.211], [9.211, 9.211, 0.0]], "the_16_nearest_atoms_from_the_guest_by_charge_Å": {"0": [["Se", -1.52, 1.54, 1.54], ["Se", 1.56, 1.52, -1.55], ["Se", -1.52, -1.58, -1.55], ["Se", 1.56, -1.57, 1.53], ["Pb", -1.63, 1.64, -1.65], ["Pb", -1.63, -1.66, 1.64], ["Pb", 1.66, 1.64, 1.63], ["Pb", 1.66, -1.65, -1.64], ["Pb", -1.52, 4.59, 1.52], ["Pb", -4.59, 1.52, 1.54], ["Pb", -4.58, -1.56, -1.55], ["Pb", -1.52, 1.52, 4.6], ["Pb", 1.55, 4.59, -1.55], ["Pb", 1.56, -1.55, 4.59], ["Pb", -1.51, -1.55, -4.61], ["Pb", -1.51, -4.61, -1.54]]}}}, "notes": {"on all the methods": ["Charges from +4 to 0 were calculated, in a supercell of 54 atoms whose images lie 13.0 Å apart. There, at one mean-value k-point, away from Γ, VASP relaxed 80 defect structures with PBEsol, and then, with r²SCAN+rVV10, the best at each charge that the defect held. A relaxation stops, often at its first step in the second functional, once it is predicted to gain under 4 meV more in the first or 8 meV in the second (16 after its first step), and that gain is counted. One that runs out of steps may have up to 50 meV left. The size correction (after Kumagai and Oba) uses a static permittivity of over 200. Of the structures in PBEsol, 64 began from random places, at charges of +2, +1 and 0, and two of these came to no usable end. An earlier best structure at each such charge was also relaxed further in PBEsol, towards a tolerance of 0.2 meV. Where PBEsol left other forms near the best there, the lowest few were relaxed in r²SCAN+rVV10 too. Last, four in PBEsol began from the best structure of a nearby charge. That stage found no clearly lower state that is counted. Since the first supercell's size can decide between close structures, two more of them, at a charge of 0, were relaxed in r²SCAN+rVV10 in a larger one too. No clearly lower state came of that.", "Only its likeliest places and some random ones were calculated, so a lower one may have been missed.", "A guest that takes a host atom's site, and leaves that atom between the others, can count as this defect too, but the search often misses such forms. The values aren't compared with those of the two as separate defects, which may cost less.", "Only the nearest neighbours are listed, so longer bonds may be left out.", "Every value leaves out spin–orbit coupling, which in r²SCAN+rVV10 narrows the host's gap by 0.54 eV (95%).", "The host was relaxed with its symmetry kept. On a coarser k-mesh that both codes took, VASP's gap with the supercell's PAW files differs from our DFT code's in HSE06 by +0.020 eV (+2.7%), and in DD-RSH-CAM by +0.061 eV (+11.4%). The conduction-band bottom is set by our DFT code's gap, so depths below it from VASP's cells would change by as much against VASP's own.", "DD-RSH-CAM's share of exact exchange comes from the electronic permittivity in r²SCAN, and wasn't made self-consistent. Fitted to the screening in the random-phase approximation on r²SCAN's bands, its inverse range is 1.19 Å⁻¹.", "Spin–orbit coupling closes the host's gap in r²SCAN, or nearly does, and may invert its bands, so that gap's change may understate how far the edges move.", "The search can still miss a lower structure. In 91 settled defects of a random sample, twelve further random starting structures at each charge that they held lowered the least energy at some Fermi level by over 0.1 eV in 11, in r²SCAN's first supercell. The median of those falls was 0.4 eV (17% of the gap), and the largest 1.9 eV. Counting unstable charges too, 27 of 424 states fell by over 0.1 eV. This record's search had one more round than was tested there, and how often that still misses a structure wasn't measured.", "To scale any error here, 0.1 eV is 14% of this crystal's gap in HSE06. The tests and other runs of ours that the methods' notes cite mostly used earlier builds of the programs."], "on r²SCAN+rVV10": ["Aligned by the mean electrostatic potential, HSE06's valence-band top lies 0.12 eV below r²SCAN+rVV10's, and its conduction-band bottom 0.03 eV above r²SCAN+rVV10's, whose gap is 0.57 eV with the supercell's settings. Unless it is said below, a deep level stays put while those edges move, so its depth changes by that edge's shift.", "With r²SCAN+rVV10, VASP also relaxed the states that are stable or nearly so in a larger supercell, of 128 atoms whose images lie 17.4 Å apart, and corrected them likewise. That changed their energies by +0.32 eV at +2, +0.17 eV at +1 and −0.01 eV at 0. In that cell they and the perfect crystal were last relaxed with four k-points in place of one, which by itself changed their energies by up to 0.01 eV, except that a state with a trapped or a widely spread carrier kept one, and takes that change from a state without it. The results include those changes, while the structures are the first cell's. Any other charge takes the change of the nearest one that was repeated. Counting from the valence-band top, the first cell alone gave no level in the gap.", "The defect is neutral at every Fermi level, with no level in the gap. No positive state was found to be stable in the gap (though the crossing (+1/0) lies only 0.28 eV inside the valence band).", "At a charge of 0, it has 4 Se at 2.66 to 2.69 Å and 4 Pb at 2.85 Å.", "At a charge of +2 it or the atoms near it can rearrange, but the best such structure that was found misses being stable by 0.48 eV where it comes nearest: it has 4 Se at 2.51 to 2.95 Å and 2 Pb at 2.73 Å.", "From its element at 0 K, whatever else that would form, it costs 0.19 eV less.", "Where Pd has a partly filled d or f shell, its levels are less sure, since r²SCAN misplaces such a shell. No run was made at a negative charge, since the search stops where PBEsol shows no level of the defect's own for more electrons, so such a state isn't ruled out. No sure result came of the search for a distortion that traps an electron at a charge of +2, so a lower state at a charge of +1 may have been missed.", "At a charge of +1, where it isn't stable, the last carriers may be the band's own, which only so small a cell holds near the defect.", "The chemical potentials rest on energies at 0 K in r²SCAN+rVV10, by our DFT code, of the elements, the host and any competing phases, each relaxed within its symmetry and searched for lower magnetic states in small cells. Those phases were picked from lists of known and predicted crystals by earlier calculations and learned potentials' estimates, so one may have been missed. Unmeasured cells that seem to be only the host with a little of the guest weren't counted."], "on HSE06": ["Our DFT code then relaxed the perfect cell and three of the defect's structures in HSE06, on the same lattice but without dispersion forces. The perfect cell's atoms hardly moved. The valence-band top is the perfect cell's highest level, moved by HSE06's step from its k-point to the true top, and the gap of 0.7 eV is HSE06's by our DFT code.", "At each structure's end our DFT code searched for a lower electronic state, with the net spin free. The atoms were held in that search, so it can miss a state that is lower only once they have moved. For the states that count it found none more than 0.03 eV lower.", "With r²SCAN+rVV10, VASP also relaxed the states that are stable or nearly so in a larger supercell, of 128 atoms whose images lie 17.4 Å apart, and corrected them likewise. That changed their energies by +0.32 eV at +2, +0.17 eV at +1 and −0.01 eV at 0. In that cell they and the perfect crystal were last relaxed with four k-points in place of one, which by itself changed their energies by up to 0.01 eV, except that a state with a trapped or a widely spread carrier kept one, and takes that change from a state without it. HSE06 wasn't run in that cell, and its energies at those charges are given the same changes. Any other charge takes the change of the nearest one that was repeated.", "The defect is neutral at every Fermi level, with no level found in the gap. No positive state was found to be stable in the gap (though the crossing (+1/0) lies only 0.23 eV inside the valence band). No negative state was found to be stable in the gap.", "Counting from the valence-band top, the study from r²SCAN+rVV10's energies, in the same gap, has no level in the gap.", "At a charge of 0, it has 4 Se at 2.68 to 2.71 Å and 4 Pb at 2.84 Å.", "At a charge of +2 it can rearrange, but the best such structure that was found misses being stable by 0.26 eV where it comes nearest: it has 2 Se at 2.43 Å and 2 Pb at 2.63 Å.", "The defect's own relaxation in HSE06 gained 0.12 eV at +2, 0.01 eV at +1 and 0.00 eV at 0.", "Where Pd has a partly filled d or f shell, its levels are less sure, since its starting structures and spins come from semilocal functionals, and a hybrid too can misplace such a shell. No run was made at a negative charge, since the search stops where PBEsol shows no level of the defect's own for more electrons, so such a state isn't ruled out. No sure result came of the search for a distortion that traps an electron at a charge of +2, so a lower state at a charge of +1 may have been missed."], "on DD-RSH-CAM": ["Our DFT code then relaxed the perfect cell and three of the defect's structures in DD-RSH-CAM, on the same lattice but without dispersion forces. The perfect cell's atoms hardly moved. The valence-band top is the perfect cell's highest level, moved by DD-RSH-CAM's step from its k-point to the true top, and the gap of 0.5 eV is DD-RSH-CAM's by our DFT code. DD-RSH-CAM's share of exact exchange falls from 100% at short range to 6% at long range, which is the inverse of the crystal's electronic permittivity, and is half way between at 0.4 Å.", "At each structure's end our DFT code searched for a lower electronic state, with the net spin free. The atoms were held in that search, so it can miss a state that is lower only once they have moved. For the states that count it found none more than 0.03 eV lower.", "With r²SCAN+rVV10, VASP also relaxed the states that are stable or nearly so in a larger supercell, of 128 atoms whose images lie 17.4 Å apart, and corrected them likewise. That changed their energies by +0.32 eV at +2, +0.17 eV at +1 and −0.01 eV at 0. In that cell they and the perfect crystal were last relaxed with four k-points in place of one, which by itself changed their energies by up to 0.01 eV, except that a state with a trapped or a widely spread carrier kept one, and takes that change from a state without it. DD-RSH-CAM wasn't run in that cell, and its energies at those charges are given the same changes. Any other charge takes the change of the nearest one that was repeated.", "The defect is neutral at every Fermi level, with no level found in the gap. No positive state was found to be stable in the gap (though the crossing (+1/0) lies only 0.29 eV inside the valence band). No negative state was found to be stable in the gap.", "Counting from the valence-band top, the study from r²SCAN+rVV10's energies, in HSE06's gap of 0.7 eV, has no level in the gap.", "At a charge of 0, it has 4 Se at 2.68 to 2.72 Å and 4 Pb at 2.84 Å.", "At a charge of +2 it can rearrange, but the best such structure that was found misses being stable by 0.40 eV where it comes nearest: it has 2 Se at 2.42 Å and 2 Pb at 2.64 Å.", "The defect's own relaxation in DD-RSH-CAM gained 0.12 eV at +2, 0.01 eV at +1 and 0.01 eV at 0.", "Where Pd has a partly filled d or f shell, its levels are less sure, since its starting structures and spins come from semilocal functionals, and a hybrid too can misplace such a shell. No run was made at a negative charge, since the search stops where PBEsol shows no level of the defect's own for more electrons, so such a state isn't ruled out. No sure result came of the search for a distortion that traps an electron at a charge of +2, so a lower state at a charge of +1 may have been missed."]}, "run_times": ["HSE06 single point, with a search for lower states, in our DFT code (54 atoms): 352 s on 8 vCPUs (AMD EPYC).", "HSE06 relaxation, with a search for lower states, in our DFT code, 4 runs (54 to 55 atoms): 225 to 1,440 s each on 8 vCPUs (Intel Xeon).", "HSE06 band edges of the host in our DFT code (2 atoms): 8 s on 16 vCPUs (AMD EPYC).", "DD-RSH-CAM single point, with a search for lower states, in our DFT code (54 atoms): 662 s on 8 vCPUs (Intel Xeon).", "DD-RSH-CAM relaxation, with a search for lower states, in our DFT code, 4 runs (54 to 55 atoms): 717 to 2,181 s each on 8 vCPUs (Intel Xeon).", "DD-RSH-CAM band edges of the host in our DFT code (2 atoms): 8 s on 16 vCPUs (AMD EPYC).", "HSE06 single point of a reference in our DFT code (1 atoms): 12 s on 8 vCPUs (AMD EPYC).", "r²SCAN+rVV10 single point, with a search for lower states, in our DFT code, 2 runs (54 to 55 atoms): 60 to 174 s each on 8 vCPUs (AMD EPYC, Intel Xeon).", "r²SCAN+rVV10 single point of a reference in our DFT code (1 atoms): 4 s on 8 vCPUs (AMD EPYC)."]}